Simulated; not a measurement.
{"formula": "WO3", "space_group": "P2_1/c", "property": "elastic stiffness", "method": {"name": "r²SCAN, from the stresses under strains of about 1% with the atoms relaxed, at 0 K", "program": "dft", "known_error": "In our tests of r²SCAN on semiconductors and insulators without moments, the bulk modulus was typically 6% from the measured one (167 crystals), and the shear modulus 4%, mostly too high (57)."}, "notes": ["The constants are the independent ones, in Voigt's notation, with x along a and y in the plane of a and b.", "The first three moduli are a polycrystal's, as Hill's means of Reuss's and Voigt's bounds, and they give the sound speeds and the Debye temperature. The hydrostatic bulk modulus is a single crystal's, in the limit of zero pressure. The minimum conductivity is Cahill's estimate of what vibrations alone would carry in the same solid fully disordered, at high temperature, and isn't the crystal's.", "An elastically stable crystal can still have unstable vibrations.", "The values leave out spin–orbit coupling.", "The remaining notes are on the crystal's structure and ground state.", "The gap in r²SCAN is typically 20 to 30% too narrow, by our tests."], "caution": "The crystal's structure or ground state is in some doubt; see the notes after the results.", "values": {"bulk_modulus_GPa": 71.1, "shear_modulus_GPa": 55.9, "young_modulus_GPa": 133, "poisson_ratio": 0.19, "elastically_stable": true, "elastic_constants_GPa": {"C11": 159, "C12": 63.4, "C13": 37.0, "C22": 97.4, "C23": 18.9, "C33": 170, "C44": 71.7, "C55": 65.5, "C66": 56.6, "C15": 2.7, "C25": 5.2, "C35": -7.4, "C46": -0.3}, "density_g_per_cm3": 7.03, "hydrostatic_bulk_modulus_GPa": 68.3, "bulk_modulus_bounds_GPa": [68.3, 73.9], "shear_modulus_bounds_GPa": [52.5, 59.2], "universal_anisotropy_index": 0.72, "bulk_over_shear_modulus": 1.27, "young_moduli_along_x_y_z_GPa": [114, 71.7, 160], "linear_compressibilities_along_x_y_z_per_TPa": [2.01, 8.09, 4.53], "longitudinal_sound_speed_km_per_s": 4.55, "transverse_sound_speed_km_per_s": 2.82, "mean_sound_speed_km_per_s": 3.11, "debye_temperature_K": 387, "minimum_lattice_thermal_conductivity_W_per_m_K": 0.99}, "measured": ["Measured on WO3 (phase not stated): Debye temperature 380 K (1 to 55 K, calorimetric, heat capacity).", "Measured on WO3 (triclinic, P-1): density 7.16 g/cm³.", "Measured on WO3 (triclinic, P-1): density 7.27 g/cm³ (calculated from X-ray cell, X-ray powder diffraction)."], "structure": {"cell": {"a": 3.879, "b": 7.634, "c": 7.402, "beta": 89.95}, "sites": [["W", "4e", 0.0525, 0.2189, 0.2511], ["O", "4e", -0.0016, 0.2849, 1.0018], ["O", "4e", 0.0054, 0.5094, 0.7144], ["O", "4e", 0.4937, 0.7378, 0.2504]], "relaxed_in": "r²SCAN", "starting_structure": "a calculated one from the Materials Project"}, "ground_state": {"method": "r²SCAN", "program": "dft", "energy_above_hull_meV_per_atom": 5, "magnetic_order": "none"}, "notes_on_the_results": {"notes": ["The remaining notes are on the crystal's structure and ground state.", "The crystal lies 5 meV per atom above another structure of this formula, a measured one (COD 2106293) in space group P-1."]}, "run_times": {"this_property": ["r²SCAN relaxation in a fixed cell for the elastic constants, 9 runs (16 atoms, 90 k-points): from 15 s to 59 s (both of those: 6 steps) on 16 vCPUs, summing to 4.0 min."]}}